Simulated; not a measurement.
{"formula": "Cs4CdF6", "space_group": "R-3c", "property": "effective masses", "method": {"name": "r²SCAN without spin–orbit coupling or phonons, as the bare bands' conductivity masses, averaged over each edge's carriers at 300 K", "program": "The DFT code and BoltzTraP2 26.3.1", "known_error": "We have no test on bands as narrow as its holes', whose masses depend strongly on the functional, and whose real carriers often hop as small polarons, while in our tests the electrons' masses of 12 semiconductors were 8% off HSE06's."}, "notes": ["A carrier's mass is the harmonic mean over directions.", "The distance to the next band is the least at one k-point, among the states within 0.1 eV of the edge.", "A density-of-states mass gives the effective density of states at 300 K, and can lie under the conductivity mass where a band isn't parabolic.", "Values are capped at 50 mₑ. A heavier mass is only rough, and the interpolation's noise can make it far too light.", "The remaining notes are on the crystal's structure and ground state.", "The gap of a halide in r²SCAN is typically 25 to 35% too narrow, by our tests."], "caution": "Some of these results are doubtful; see the notes after them.", "values": {"electron_mass_mₑ": 0.48, "electron_density_of_states_mass_mₑ": 0.48, "effective_density_of_conduction_states_at_300_K_per_cm3": 8.2e+18, "conduction_bottom_at": "Γ", "distance_to_the_next_conduction_band_eV": 1.04, "hole_mass_mₑ": "over 50", "hole_masses_by_direction_mₑ": {"in the ab plane": "over 50", "along c": "over 50"}, "hole_density_of_states_mass_mₑ": 40, "effective_density_of_valence_states_at_300_K_per_cm3": 6.3e+21, "valence_top_at": "Γ", "distance_to_the_next_valence_band_eV": 0.0}, "structure": {"cell": {"a": 11.187, "c": 14.222}, "sites": [["Cs", "6a", 0, 0, 0.25], ["Cs", "18e", 0.3638, 0, 0.25], ["Cd", "6b", 0, 0, 0], ["F", "36f", 0.0192, 0.1733, 0.408]], "relaxed_in": "r²SCAN", "starting_structure": "a calculated one from the Alexandria database"}, "ground_state": {"method": "r²SCAN", "program": "dft", "energy_above_hull_meV_per_atom": 10, "magnetic_order": "none"}, "notes_on_the_results": {"notes": ["Holes, whose edge lies at Γ: 77 mₑ in the ab plane and 100 along c, with a harmonic mean of 84. Their density-of-states mass, with all bands and valleys, is 39.7 mₑ. Two bands meet at the edge, to within 5 meV.", "A check of the slopes at some points suggests that the interpolation makes the holes about 8% too heavy."]}, "run_times": {"this_property": ["r²SCAN single point with band energies, 5 runs (22 atoms, 3×3×3 k-mesh): from 8 s (bands at 16 k-points) to 54 s (bands at 320 k-points) on 16 vCPUs (Intel Xeon), summing to 2.5 min.", "r²SCAN single point with band energies, 2 runs (22 atoms, 3×3×3 k-mesh): 18 s (bands at 3 k-points) and 20 s (bands at 1 k-point) on 4 vCPUs (Intel Xeon).", "BoltzTraP2, band interpolation and Boltzmann transport (22 atoms, 7 bands, 117 irreducible k-points): 4 s on 4 vCPUs (AMD EPYC).", "Together these used 44 vCPU-minutes."]}}